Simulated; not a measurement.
{"formula": "Y4Rh", "space_group": "I4/m", "property": "magnetic ground state among collinear orders", "method": {"name": "r²SCAN", "program": "dft", "known_error": "On metals with no moment on V to Ni or in an f shell in our tests, it told rightly whether a magnet has a net moment or is an antiferromagnet in 4 of 7, gave moments to 7 of 18 that have no magnetic order, and made weak magnets' moments several times too large. Its competing phases and elements may have used any of our builds. Put on one zero, their energies agreed within 0.13 meV per atom in nine of ten, but about one magnetic run in fifty ended in another state."}, "notes": ["The moments are spins alone, and a site's is that within a sphere whose radius is about 0.4 of its atom's shortest bond."], "caution": "Some of these results are doubtful; see the notes after them.", "values": {"magnetic_order": "antiferromagnetic", "kind_of_order_is_decided_in_this_method": true, "net_moment_μB_per_formula_unit": 0.0, "site_moments_μB": {"Y": [0.1, -0.1]}, "list_of_orders": [{"order": "the ground state's order", "energy_meV_per_magnetic_atom": -19.6}, {"order": "parallel spins", "energy_meV_per_magnetic_atom": 0}, {"order": "no moments", "energy_meV_per_magnetic_atom": 2.1}]}, "structure": {"cell": {"a": 8.873, "c": 3.57}, "sites": [["Y", "8h", 0.2435, 0.4274, 0], ["Rh", "2a", 0, 0, 0]], "relaxed_in": "r²SCAN", "starting_structure": "a calculated one from the Alexandria database"}, "ground_state": {"method": "r²SCAN", "program": "dft", "energy_above_hull_meV_per_atom": 70}, "notes_on_the_results": {"notes": ["By their coarse meshes of k-points, the list's energies can be several meV off.", "Another structure of this formula, one built by analogy with a form of Nd₄Rh, in space group Pm, lies 43 meV per atom below the crystal.", "Spins are opposed in all of the Y–Y pairs at 3.35 Å and in none at 3.57 Å. DFT often gives a metal weak moments that the real one lacks, so this one's may not be real.", "This is the lowest state found from eight collinear starts. The list's distances and energies, per Y, are from rougher runs with fewer k-points, on the structure relaxed from parallel spins. With the two compared states relaxed and with the full k-points, this state lies 20 meV per Y below parallel spins. The list leaves out further states, from −9.4 up."]}}